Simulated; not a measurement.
{"formula": "Ca2Sb", "space_group": "I4/mmm", "property": "lattice thermal conductivity", "of": {"temperature_K": 600}, "method": {"name": "the phonons' Boltzmann equation with three-phonon, four-phonon and isotope scattering but none by electrons, and wave-like tunnelling between branches, on forces from r²SCAN+rVV10", "program": "The DFT code, phono3py 4.13 and FourPhonon 1.3, with our own scripts for the force constants", "known_error": "In our test of r²SCAN near 300 K on 44 crystals that are bonded in three dimensions, it lay typically 13% above single crystals' measured values and 50% above polycrystals', and one in ten was off by a factor of 2. None of those was a metal or a magnet, or held hydrogen."}, "notes": ["The conductivity is a mean over directions, for the perfect lattice as it is at 0 K, whether or not that survives to this temperature.", "The force constants were fitted to the forces in 108 randomly displaced supercells, without the long-range forces of Born charges, for which the crystal's gap in r²SCAN+rVV10 is too narrow.", "The strongest bonds set the cubic forces' share, which says little of a loosely held atom.", "The carriers' medians are weighted by the heat that each mode carries, and that of the free path needn't be the product of the other two. These medians follow whichever modes still carry the heat, so more scattering can raise them.", "Branches are counted from the lowest at each wavevector.", "The phonons' mesh has 2,250 wavevectors, and a listed mode's share of the heat is that of all its equivalent wavevectors together. The modes nearest Γ also stand for the longer waves that the mesh misses, so their shares, and those of the lowest frequencies, depend on the mesh. The four-phonon rates are sampled at random, so the lifetime and share of a mode that is scattered mostly that way can be far off.", "Tunnelling between branches is in the conductivity, and is left out of the shares of the heat and of the medians.", "The grains' walls are taken to scatter every phonon. The values by axis within one grain have the bulk crystal's tunnelling.", "As calculated, the crystal has no gap, or one of under 0.1 eV. Heat that electrons carry, which is most of a good metal's, is left out, and so is their scattering of phonons.", "An element's sites are numbered in the order in which the structure lists them.", "The heat capacity and the diffusivity too are the vibrations' alone.", "Wavevectors q are in the reciprocal axes of the conventional cell.", "The values leave out spin–orbit coupling."], "caution": "The crystal's structure or ground state is in some doubt; see the notes after the results.", "structure": {"cell": {"a": 4.74, "c": 16.645}, "sites": [["Ca", "4c", 0, 0.5, 0], ["Ca", "4e", 0, 0, 0.1752], ["Sb", "4e", 0, 0, 0.3644]], "relaxed_in": "r²SCAN+rVV10", "starting_structure": "a calculated one from the Materials Project"}, "values": {"conductivity_W_per_m_K": 1.9, "conductivity_by_axis_W_per_m_K": {"a": 2.0, "b": 2.0, "c": 1.5}, "isotopically_pure_conductivity_W_per_m_K": 1.9, "conductivity_in_100_nm_grains_W_per_m_K": 1.5, "conductivity_by_axis_within_one_100_nm_grain_W_per_m_K": {"a": 1.7, "b": 1.7, "c": 1.1}, "frequency_below_which_heat_is_carried_in_100_nm_grains_cm-1": {"50%": 69, "90%": 184}, "percent_of_heat_by_the_lowest_three_branches_in_100_nm_grains": 58, "lattice_thermal_diffusivity_mm2_per_s": 1.4, "isochoric_heat_capacity_MJ_per_m3_K": 1.32, "heat_carriers": {"median_free_path_nm": 10, "median_speed_km_per_s": 2.5, "median_lifetime_ps": 4.0, "percent_of_heat_capacity_that_carries_half_the_heat": 2.4}, "frequency_below_which_heat_is_carried_cm-1": {"50%": 57, "90%": 172}, "percent_of_heat_by_frequency_cm-1": {"0 to 25": 17, "25 to 50": 27, "50 to 75": 19, "75 to 100": 10, "100 to 125": 4, "125 to 150": 7, "150 to 175": 6, "175 to 200": 4, "200 to 225": 3, "over 225": 2}, "percent_of_heat_by_branch": {"1": 24, "2": 19, "3": 23, "4": 2, "5": 4, "6": 1, "7 to 18": 27}, "modes_that_carry_the_most_heat": [{"branch": 3, "at": "q = (1/15, 0, 1/5)", "equivalent_wavevectors": 8, "frequency_cm-1": 29, "speed_km_per_s": 4.6, "lifetime_ps": 21, "percent_of_heat": 3.3}, {"branch": 3, "at": "q = (0, 0, 1/5)", "equivalent_wavevectors": 2, "frequency_cm-1": 21, "speed_km_per_s": 5.2, "lifetime_ps": 52, "percent_of_heat": 2.6}, {"branch": 3, "at": "q = (1/15, 0, 0)", "equivalent_wavevectors": 4, "frequency_cm-1": 20, "speed_km_per_s": 4.3, "lifetime_ps": 29, "percent_of_heat": 2.5}, {"branch": 1, "at": "q = (1/15, 0, 0)", "equivalent_wavevectors": 4, "frequency_cm-1": 13, "speed_km_per_s": 2.8, "lifetime_ps": 59, "percent_of_heat": 2.1}, {"branch": 1, "at": "q = (1/15, 0, 1/5)", "equivalent_wavevectors": 8, "frequency_cm-1": 18, "speed_km_per_s": 2.9, "lifetime_ps": 25, "percent_of_heat": 1.5}, {"branch": 1, "at": "q = (1/15, 1/15, 1/5)", "equivalent_wavevectors": 8, "frequency_cm-1": 21, "speed_km_per_s": 2.6, "lifetime_ps": 28, "percent_of_heat": 1.3}, {"branch": 3, "at": "q = (1/15, 0, 2/5)", "equivalent_wavevectors": 8, "frequency_cm-1": 45, "speed_km_per_s": 4.5, "lifetime_ps": 10, "percent_of_heat": 1.2}, {"branch": 2, "at": "q = (0, 0, 1/5)", "equivalent_wavevectors": 2, "frequency_cm-1": 11, "speed_km_per_s": 2.8, "lifetime_ps": 82, "percent_of_heat": 1.1}], "heat_capacity_weighted_anharmonic_linewidth_percent_of_frequency": 3.8, "that_linewidth_without_four_phonon_scattering_percent": 2.3, "cubic_forces_at_classical_thermal_displacements_percent_of_harmonic": 24, "four_phonon_percent_of_heat_carrying_phonons_scattering": 17, "tunnelling_percent_of_conductivity": 9}, "ground_state": {"method": "r²SCAN+rVV10", "program": "dft", "energy_above_hull_meV_per_atom": 0, "magnetic_order": "none"}, "notes_on_the_results": {"notes": ["The conductivity would be 27% higher without four-phonon scattering, and 1% lower in the relaxation-time approximation.", "Our own correction for the longest sound waves, which phono3py's mesh samples poorly, gives 7% of the conductivity.", "Tunnelling isn't calculated again for the mean values without four-phonon scattering, with one isotope of each element and in grains, but is held at 0.16 W/(m K).", "By the fitted force constants, the lowest optical mode at Γ is 76 cm⁻¹, moving the atoms mostly perpendicular to c, with 91% of its kinetic energy on Sb; and the lowest mode of the waves that double the cell, at the zone-boundary point q = (0, 0, 1), is 42 cm⁻¹, moving the atoms mostly perpendicular to c, with 69% of its kinetic energy on Sb and 31% on Ca (22% on Ca1).", "A separate calculation of its harmonic spectrum, by frozen waves, found no imaginary mode at its own wavevectors.", "The remaining notes are on the crystal's structure and ground state.", "In r²SCAN+rVV10, a gap as narrow as this crystal's is often half the real one, or less."]}, "run_times": {"this_property": ["Drawing of randomly displaced supercells: 1 s on 4 vCPUs (AMD EPYC).", "r²SCAN+rVV10 single point, 112 runs: from 13 s (18 atoms, 36 k-points) to 73 s (30 atoms, 4×4×4 k-mesh) on 16 vCPUs, summing to 52 min.", "phono3py and FourPhonon, phonon Boltzmann transport with three-phonon scattering and randomly sampled four-phonon processes, after a fit of force constants to given forces (6 atoms, 2,250 three-phonon q-points): 3.4 min on 16 vCPUs (AMD EPYC).", "Together these used 15 vCPU-hours."]}}